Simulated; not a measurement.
{"formula": "CaRh2RuO6", "space_group": "R3", "property": "Bader charges", "method": {"name": "r²SCAN, with Bader's analysis of the density", "program": "our DFT code", "known_error": "In our tests on over 100 crystals, our DFT code's and VASP's mean charges of an element differed by 0.01 e in the median, and by about 0.3 e at most, in perchlorates, where our DFT code's match a calculation with all the electrons."}, "notes": ["Sites are numbered by element in the order of the structure's list, and are given only where an element's atoms differ by 0.05 e or more.", "A Bader charge is not an oxidation state: in a salt it's usually smaller, and in an alloy it also counts how the atoms share the space.", "Our own script averages the atoms' charges, and gives any maximum of the density on a bond between two like atoms of a non-metal or metalloid to those atoms.", "The remaining notes are on the crystal's structure and ground state.", "r²SCAN can choose the wrong magnetic order, or give one to a crystal that really has none."], "caution": "The crystal's structure or ground state is in some doubt; see the notes after the results.", "values": {"mean_charges_e": {"Ca": 1.59, "Rh": 1.35, "Ru": 1.84, "O": -1.02}, "charges_of_unlike_sites_e": {"Rh1": 1.38, "Rh2": 1.31}, "mean_basin_volumes_Å3": {"Ca": 11.0, "Rh": 12.3, "Ru": 11.1, "O": 11.2}}, "structure": {"cell": {"a": 5.267, "c": 14.189}, "sites": [["Ca", "3a", 0, 0, 0], ["Rh", "3a", 0, 0, 0.2047], ["Rh", "3a", 0, 0, 0.7134], ["Ru", "3a", 0, 0, 0.5162], ["O", "9b", 0.0156, 0.3418, 0.7864], ["O", "9b", 0.0694, 0.7043, 0.2747]], "relaxed_in": "r²SCAN", "starting_structure": "a calculated one from the Alexandria database"}, "ground_state": {"method": "r²SCAN", "program": "our DFT code", "energy_above_hull_meV_per_atom": 107, "magnetic_order": "ferromagnetic", "kind_of_order_is_decided_in_this_method": false}, "notes_on_the_results": {"notes": ["The remaining notes are on the crystal's structure and ground state.", "The magnetic order is undecided, since an order that lay near or below parallel spins in rougher runs has no final run on this structure.", "A distortion to a lower symmetry shifts atoms by up to 0.04 Å, which is averaged out in the structure that is given.", "Without a U, the gap in r²SCAN of a compound with moments on an open d shell can be several times too narrow.", "The ground state leaves out spin–orbit coupling, which is strong on Ru, and can change or remove the moments, and with them the order and any gap."]}, "run_times": {"this_property": ["Our DFT code, r²SCAN single point with Bader charges (40 atoms, 128 k-points, spin-polarised): 6.5 min on 16 vCPUs (AMD EPYC)."]}}